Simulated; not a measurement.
{"formula": "Li8ZrO6", "space_group": "R-3", "property": "refractive index and optical absorption", "method": {"name": "r²SCAN by independent particles, moved to HSE06's gap, without excitons, local fields, phonons or spin–orbit coupling", "program": "dft", "known_error": "In our tests on 54 crystals with direct gaps over 1.2 eV, it missed the refractive index measured below the gap by 3% on average, while Abbe numbers were about a quarter too high, and absorption near the edge was often only half the measured."}, "notes": ["The onsets share the error of HSE06's gap. In our tests on 19 crystals other than halides to which it gave over 6 eV, HSE06 missed the measured gap, mostly an edge of absorption, by 0.65 eV on average, and was usually too narrow.", "Coordinates of k are in the reciprocal axes of the conventional cell.", "The remaining notes are on the crystal's structure and ground state.", "The gap in r²SCAN is typically 20 to 30% too narrow, by our tests."], "values": {"refractive_index_at_long_wavelengths": 1.75, "electronic_permittivity": 3.08, "refractive_index_at_589_nm": 1.78, "refractive_index_at_589_nm_by_polarisation": {"across c": 1.77, "along c": 1.8}, "birefringence_at_long_wavelengths": 0.03, "birefringence_at_589_nm": 0.032, "abbe_number": 47, "onset_of_direct_absorption_at_1_per_μm_eV": 6.93, "onset_above_band_gap_eV": 0.28, "onset_of_direct_absorption_at_10_per_μm_eV": 7.02, "direct_absorption_at_589_nm_per_μm": 0, "efficiency_of_an_ideal_solar_cell_0.5_μm_thick_by_direct_absorption_percent": 0.0}, "structure": {"cell": {"a": 5.456, "c": 15.422}, "sites": [["Li", "6c", 0, 0, 0.3447], ["Li", "18f", 0.018, 0.3735, 0.8781], ["Zr", "3a", 0, 0, 0], ["O", "18f", 0.0109, 0.3174, 0.0817]], "relaxed_in": "r²SCAN", "starting_structure": "a calculated one from the Materials Project"}, "ground_state": {"method": "r²SCAN", "program": "dft", "energy_above_hull_meV_per_atom": 0, "magnetic_order": "none"}, "notes_on_the_results": {"notes": ["Every transition is moved up by 1.11 eV, which makes the least direct gap 6.90 eV, as in HSE06. The band gap in HSE06 is 6.65 eV, and without phonons nothing is absorbed between the two.", "The transition across r²SCAN's least direct gap, at a point near k = (0.59, −0.38, 0.33), is weak: its Kane energy 2|p|²/m is 0.05 eV, as a mean over polarisations (0.02 across c and 0.10 along c). The first transition at that point whose mean Kane energy is 1 eV or more lies 0.90 eV higher.", "The polarisations' onsets lie close together: their spread, from where one reaches 1 per μm to where all do, is 0.05 eV.", "Up to 14 eV, the mean ε₂, smoothed by 0.1 eV, has peaks of 4.8 at 7.8 eV, 3.6 at 9.4 eV and 4.8 at 11.4 eV."]}, "run_times": {"this_property": ["HSE06 single point with band energies (15 atoms, 50 k-points, bands at 3 k-points): 12 s on 16 vCPUs (AMD EPYC).", "r²SCAN single point with independent-particle optics (15 atoms, 5×5×5 k-mesh, 78 bands, k·p interpolation between the k-points): 29 s on 4 vCPUs (AMD EPYC).", "r²SCAN single point with independent-particle optics (15 atoms, 5×5×5 k-mesh, 1 k-point for the optics, 31 empty bands): 9 s on 4 vCPUs (AMD EPYC).", "Together these used 5.7 vCPU-minutes."]}}